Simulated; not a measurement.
{"formula": "HfPdPtIn", "space_group": "F-43m", "property": "relaxed structure and formation energy", "method": {"name": "r²SCAN", "program": "dft", "known_error": "On alloys and other crystals with few anions or none in our tests, it missed measured formation enthalpies by 0.05 eV per atom and volumes by 1.5% on average. Its competing phases and elements may have used any of our builds. Put on one zero, their energies agreed within 0.13 meV per atom in nine of ten, but about one magnetic run in fifty ended in another state."}, "notes": ["A learned potential took the relaxation's first steps, and DFT finished it. No distortion of lower symmetry was looked for, except any that an order of spins or orbitals brings, so the crystal may be unstable against one.", "The values with spin–orbit coupling rest on a further run, with no atom moved. All the others leave it out.", "The hull is built from a list of measured and predicted phases of these elements, in the same method. Most of those were relaxed by a learned potential and then loosely by DFT, which in a few left the potential's cell as it was.", "In our tests the cohesive energies of 22 transition metals missed by 0.4 eV per atom on average, and a compound carries its elements' errors in proportion.", "The states at the Fermi level are averaged over about 0.1 eV.", "Our list of phases has no other structure of this formula, so none was compared."], "structure": {"cell": {"a": 6.559}, "sites": [["Hf", "4a", 0, 0, 0], ["Pd", "4c", 0.25, 0.25, 0.25], ["Pt", "4d", 0.75, 0.75, 0.75], ["In", "4b", 0.5, 0.5, 0.5]], "relaxed_in": "r²SCAN", "before_relaxation": {"source": "a calculated one from the Alexandria database", "space_group": "F-43m", "cell": {"a": 6.602}, "sites": [["Hf", "4a", 0, 0, 0], ["Pd", "4c", 0.25, 0.25, 0.25], ["Pt", "4d", 0.75, 0.75, 0.75], ["In", "4b", 0.5, 0.5, 0.5]]}}, "values": {"formation_energy_eV_per_atom": -0.852, "energy_above_hull_meV_per_atom": 52, "cohesive_energy_eV_per_atom": 5.49, "band_gap_eV": 0.0, "states_at_fermi_level_per_eV_per_atom": 0.49, "unenhanced_sommerfeld_coefficient_mJ_per_K2_per_mol_of_atoms": 1.16, "density_g_per_cm3": 14.0, "volume_Å3_per_atom": 17.64, "magnetic_order": "none", "formation_energy_with_spin_orbit_eV_per_atom": -0.842, "band_gap_with_spin_orbit_eV": 0.0, "states_at_fermi_level_with_spin_orbit_per_eV_per_atom": 0.49, "dimensions_of_bonding": 3, "is_polar": false, "nearest_neighbours_Å": {"Hf–Pd": 2.84, "Hf–Pt": 2.84, "Pd–In": 2.84}, "neighbours": {"Hf": "4 Pd at 2.84 Å, 4 Pt at 2.84 Å and 6 In at 3.28 Å", "Pd": "4 In at 2.84 Å, 4 Hf at 2.84 Å and 6 Pt at 3.28 Å", "Pt": "4 Hf at 2.84 Å, 4 In at 2.84 Å and 6 Pd at 3.28 Å", "In": "4 Pd at 2.84 Å, 4 Pt at 2.84 Å and 6 Hf at 3.28 Å"}, "lowest_mixture_of_other_formulas": [{"formula": "HfPt", "space_group": "Cmcm", "share_of_atoms": 0.417, "formation_energy_eV_per_atom": -1.221, "structure_is_from": "the Materials Project"}, {"formula": "Pd2In3", "space_group": "P-3m1", "share_of_atoms": 0.417, "formation_energy_eV_per_atom": -0.556, "structure_is_from": "the Materials Project"}, {"formula": "HfPd2Pt", "space_group": "P4/mmm", "share_of_atoms": 0.167, "formation_energy_eV_per_atom": -0.983, "structure_is_from": "Alexandria"}], "energy_above_that_mixture_meV_per_atom": 52}, "notes_on_the_results": {"notes": ["The formation energy is relative to hcp Hf, fcc Pd (ferromagnetic in r²SCAN, unlike the real metal; the moments lower that metal by about 10 meV per Pd atom), fcc Pt and tetragonal In.", "No lower state came from starting with parallel or opposed spins."]}, "run_times": {"relaxation_and_ground_state": ["The learned potential PET-MAD, first guess at the structure, which DFT may not use (4 atoms): 12 s on 4 vCPUs (AMD EPYC).", "r²SCAN single point, 8 runs: from 3 s (4 atoms, 432 k-points, light settings) to 11 s (8 atoms, 256 k-points, spin-polarised, light settings) on 4 vCPUs, summing to 59 s.", "r²SCAN relaxation, 2 runs (4 atoms): 8 s (8×8×8 k-mesh, 3 steps) and 25 s (14×14×14 k-mesh, 4 steps) on 4 vCPUs.", "r²SCAN single point with band energies (4 atoms, 9×9×9 k-mesh, bands at 108 k-points): 7 s on 4 vCPUs (AMD EPYC).", "r²SCAN single point with density of states (4 atoms, 2,000 k-points): 7 s on 4 vCPUs (AMD EPYC).", "r²SCAN+SOC single point with density of states (4 atoms, 2,000 k-points): 13 s on 16 vCPUs (AMD EPYC).", "Together these used 11 vCPU-minutes."]}}